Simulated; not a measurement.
{"formula": "PdPt4Au4", "space_group": "I4/mmm", "property": "Mössbauer parameters", "of": {"nucleus": "197Au"}, "method": {"name": "r²SCAN", "program": "dft", "known_error": "Those of linear gold(I) were 11 to 38% too small, and those of square-planar gold(III) up to 1.9 mm/s off, most of all where the measured one is near zero."}, "notes": ["Spin–orbit coupling is left out, which can move the gradients at and beside Pt and Au. In our tests it moved some heavy elements' by next to nothing, and Bi's in Bi₂Se₃ by over half."], "structure": {"cell": {"a": 8.586, "c": 3.951}, "sites": [["Pd", "2a", 0, 0, 0], ["Pt", "8i", 0.3381, 0, 0], ["Au", "8h", 0.3341, 0.3341, 0]], "relaxed_in": "r²SCAN", "starting_structure": "a calculated one from the Alexandria database"}, "values": {"sites": {"Au": {"isomer_shift_mm_per_s": null, "quadrupole_splitting_mm_per_s": 0.12, "Vzz_1e21_V_per_m2": 1.02, "asymmetry": 0.73, "Vzz_axis": "along c"}}}, "ground_state": {"method": "r²SCAN", "program": "dft", "energy_above_hull_meV_per_atom": 68, "magnetic_order": "none"}, "notes_on_the_results": {"notes": ["The parameters are for atoms at rest. Velocities are for the γ ray of 77.3 keV. The splitting has the sign of eQVzz, for the ground level's tabulated quadrupole moment Q of +547 mb (Stone, IAEA, INDC(NDS)-0833, 2021).", "At Au the isomer shift comes out as −0.35 mm/s.", "At Au, a coarser mesh of k-points changes the quadrupole splitting by 0.01 mm/s.", "By Löwdin's projections in the DFT code, Au's d orbitals hold 9.70 electrons, and dxy + dx²−y² − (dxz + dyz)/2 − dz² is +0.01, with z along the axis of Vzz. These counts move charge from anions to cations, so they compare only between sites with like neighbours, and to about 0.03 electron. A positive imbalance makes Vzz more positive, but uneven p orbitals, which aren't counted, often outweigh it.", "The isomer shift is against a source in Pt, from the density at the nucleus by a straight line that is fitted to the measured shifts of 12 sites. It misses those by nearly a fifth of their range, so the shift isn't given as a value."]}, "run_times": {"this_property": ["r²SCAN single point with electric field gradients (9 atoms, 3,000 k-points): 91 s on 4 vCPUs (Intel Xeon).", "r²SCAN single point with electric field gradients on a coarser k-mesh as a check (9 atoms, 1,296 k-points): 77 s on 4 vCPUs (Intel Xeon).", "r²SCAN single point (9 atoms, 648 k-points): 32 s on 4 vCPUs (Intel Xeon).", "Together these used 13 vCPU-minutes."]}}